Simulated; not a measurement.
{"fragment": "BC", "formula": "BC", "face": "NbSi₂(10-12)", "about": "Part of a survey of atoms and small clusters of C, B, Si and P, some with N or O, which a precursor or co-reactant might leave in the thermal atomic layer deposition of NbSi2 on itself. The slab was cut from the crystal at rev-vdW-DF2's lattice (a = 4.810, c = 6.607 Å), and is 7.6 Å thick, with its lowest 52% of atoms held and Si outermost. In rev-vdW-DF2 it had the lowest surface energy, by only 1 to 3%, of 24 endings of 6 low-index faces that aren't polar, each in its smallest cell, at chemical potentials midway between those of the film's equilibria with its two neighbouring solids. In rev-vdW-DF2's tests of this slab with Cl, CO and an adatom, a finer k-mesh than the energies' moved an energy of adsorption by up to 0.006 eV (0.5%), a wider cell (where the site was the same) by 0.01 eV (1.0%), and more held layers by 0.03 eV (2.5%), where the percentages are of those energies' mean size.", "method": "Plane-wave PAW DFT. rev-vdW-DF2 made the structures and vibrations, from starts that learned potentials proposed, and r²SCAN+rVV10, optB88-vdW and RPBE are single points on those structures. optB88-vdW is close kin to rev-vdW-DF2, so their agreement shows little, and RPBE has no dispersion, so it binds large fragments too weakly. A star marks what is adsorbed. Each fragment is alone in its cell on a clean face, where a film that grows is crowded and rough. Energies are electronic, with no zero-point energy unless they say so. The slab is Nb27Si60, with its lowest 45 atoms held, in a cell of 1.53 nm² by 22.5 Å, with a dipole correction. Its k-mesh is 2×2 shifted for structures and 3×3 shifted for energies, which are extrapolated from a Gaussian smearing of 0.2 eV. Each energy had a search for lower electronic states. rev-vdW-DF2's also tested for a magnet, and the other methods have spin only where it found one. Free molecules and solids were relaxed in rev-vdW-DF2 too, in cells and meshes of their own, and each method has one cutoff for them and the slab. Atoms count as bonded within 1.22 times the sum of their covalent radii plus 0.1 Å, and hollows of different stacking aren't told apart. Wavenumbers are with the slab held still, so by the reduced mass the stretch of a bond to one of its atoms is too low, by up to about half where that atom is much the lighter.", "search": "The learned potential PET-MAD relaxed 40 starts, which were made by docking it at random sites. It then tried 16 changes to the lowest. Another learned potential relaxed 48 more starts. DFT relaxed 5 of the proposed structures.", "known_errors": ["Against 9 binding energies of H, O and small molecules on Ru, Rh and Ir, derived from measurements, the mean absolute error was 0.33 eV (29% of the mean size) in rev-vdW-DF2, 0.49 (43%) in r²SCAN+rVV10, 0.33 (29%) in optB88-vdW and 0.29 (25%) in RPBE. In rev-vdW-DF2, all of them were too strong. RPBE's error is mostly that of NH₃ and two alkanes, which it binds too weakly or not at all. In rev-vdW-DF2, 7 differences between them of over 0.2 eV (0.61 on average) were 25% off, and 100% had the right sign. So rev-vdW-DF2 missed our pass mark (0.2 eV and 25%, with differences under 50% off and 85% right in sign). Trends between faces are barely tested. No measured case had a halogen, a precursor or a large ligand, or was on Mo or a compound.", "No measured case had B, Si, P, a bare cluster or a C–C scission, and the error in an energy of formation grows with each atom.", "A random 75 early fragments were searched again, about three times as hard and from another seed. In rev-vdW-DF2 that found a state over 0.1 eV lower (3% of a mean formation energy) in 6 of them, by at most 0.8 eV. The larger ones among them had had about 50 to 65 starts on PET-MAD, where later ones have 112."], "formation_energy_eV": {"reaction": "BH3(g) + CH4(g) → BC* + 3.5 H2(g)", "rev-vdW-DF2": 0.18, "r²SCAN+rVV10": 0.34, "optB88-vdW": 0.31, "RPBE": 0.73, "range": "0.55 eV, 141% of their mean size (0.16 eV without RPBE)", "signs": "agree"}, "in_rev-vdW-DF2": {"bonded": "B to 2 Nb and 2 Si; C to 2 Nb and 1 Si", "bonds_to_the_slab_Å": {"B1–Si(s)": [2.11, 2.15], "B1–Nb(s)": [2.4, 2.52], "C2–Si(s)": [1.77], "C2–Nb(s)": [2.27, 2.31]}, "own_bonds_Å": {"B1–C2": 1.46}, "bader_charge_e": -2.05, "bader_charges_e": {"B1": 0.17, "C2": -2.22}, "work_function_eV": {"clean": 4.98, "with_it": 4.95}, "d_band_centre_of_the_bonded_atoms_when_clean_eV": 0.6, "largest_move_of_a_slab_atom_Å": 0.25, "wavenumbers_cm-1": "323 368 409 453 598 1262", "poses_and_their_eV_above_it_on_the_structures_mesh": [["B to 2 Nb and 2 Si; C to 2 Nb and 1 Si", 0.0], ["B to 2 Nb and 1 Si; C to 1 Nb and 2 Si", 0.2], ["B to 2 Nb and 2 Si; C to 2 Nb and 1 Si", 0.27], ["B to 1 Nb and 2 Si; C to 2 Nb and 1 Si", 0.66]], "structure_Å": "B1 0.00 0.00 0.13; C2 -0.59 -1.33 0.21; Nb(s) -1.83 -0.47 -1.53; Nb(s) 1.18 -1.62 -1.19; Si(s) -0.85 1.86 -0.53; Si(s) 1.87 0.87 -0.34; Si(s) -1.27 -2.92 -0.21"}, "run_times": ["a search for a fragment's poses with the learned potential PET-MAD (89 atoms): 337 s on 16 vCPUs (Intel Xeon).", "relaxations with a learned potential, and not DFT (89 atoms): 3 s on one shared H100.", "rev-vdW-DF2 relaxation of a slab, 6 runs (87 to 89 atoms): 33 to 172 s each on 16 vCPUs (AMD EPYC, Intel Xeon).", "rev-vdW-DF2 single point on a slab, with a search for lower electronic states, 3 runs (87 to 89 atoms): 16 to 188 s each on 16 vCPUs (AMD EPYC).", "r²SCAN+rVV10 single point on a slab, with a search for lower electronic states, 2 runs (87 to 89 atoms): 126 to 127 s each on 16 vCPUs (AMD EPYC).", "optB88-vdW single point on a slab, with a search for lower electronic states, 2 runs (87 to 89 atoms): 36 to 81 s each on 16 vCPUs (AMD EPYC, Intel Xeon).", "RPBE single point on a slab, with a search for lower electronic states, 2 runs (87 to 89 atoms): 31 to 41 s each on 16 vCPUs (AMD EPYC).", "rev-vdW-DF2 force constants of an adsorbate by finite differences in the DFT code (89 atoms): 218 s on 16 vCPUs (AMD EPYC)."]}